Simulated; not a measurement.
{"molecule": "VMe3", "what": "The cross section and rate for the ionisation of trimethylvanadium by electrons, with its polarisability, in the gas", "formula": "C3H9V", "ligands": {"Me": "methyl"}, "about": "Each species is calculated as one molecule in vacuum, in its lowest form found. Molecules are chosen to fill series, and some have never been made.", "series": ["The ions of MMe3, in the gas", "The ions of VX3, in the gas", "The ions of VMeₙ, in the gas"], "method": {"structure": "The lowest form found of the neutral, a triplet, from starts that the learned potential OrbMol-v2 proposed. It was relaxed in ωB97X-D3(BJ), in PySCF.", "cross_section": "The binary-encounter-Bethe (BEB) model of Kim and Rudd (Phys. Rev. A 50, 3954), a formula with no fitted constant, on the binding and kinetic energies of Hartree–Fock orbitals from PySCF 2.15.1. Those are in def2-TZVP. The level with the largest share (56%) of the orbital that ωB97X-D3(BJ)'s ion lacks is moved to ωB97M-V's vertical ionisation energy, as is any that lies above that, and the others keep Hartree–Fock's energies, which are often too deep. The rates depend strongly on those levels, so they're rougher than the peak. It's the total over all the ions that a collision gives, but leaves out excitation followed by autoionisation. Orbitals of like energies are listed together. Atoms beyond Ne have that basis uncontracted, and SBKJC core potentials, after Huo and Kim (Chem. Phys. Lett. 319, 576). Ionisation from those cores is left out.", "on_G₀W₀'s_levels": "The same sum, on ωB97X-D3(BJ)'s orbitals in that basis, with their binding energies from PySCF's G₀W₀ (density-fitted, by analytic continuation), and with no level moved. Each estimates a band of the photoelectron spectrum, without spin–orbit coupling, though beyond about 20 eV a real band often breaks up into satellites. Levels that DFT puts deeper than 40 eV only keep DFT's energies, and are marked so. A level's make-up is Löwdin's, in the free atoms' orbitals. Each spin has levels of its own, which only roughly stand for the ion's multiplets.", "dipole_and_polarisability": "ωB97M-V without its VV10 term, in PySCF, with all electrons in x2c-TZVPPall and diffuse functions. The polarisability is the electronic part alone, from the dipole in small static fields."}, "checks_against_measurements": ["On 1 measured peak cross section of a transition metal's compound, BEB on Hartree–Fock's levels is off by 0.30 Å² (2.0%), but that is too few to judge. BEB on G₀W₀'s levels is off by 9.7%.", "The rates, and the cross sections away from the peak, aren't checked.", "On 23 measured first photoelectron bands of transition metals' compounds (mostly closed shells), G₀W₀ is off by a mean of 0.25 eV (2.6%) and at most 0.7 eV, which passes the limit of 5% that was set beforehand. Their deeper levels aren't checked.", "On 16 measured polarisabilities (of hydrides, halides, three metallocenes and OsO4), ωB97M-V is off by a mean of 0.31 Å³ (3.6%), which passes the limit of 6% that was set beforehand, as do its trends. It had no case like this one, so this counts as unchecked."], "doubts": ["Some of these results are doubtful; see the notes after them."], "vertical_ionisation_energy_eV": {"ωB97M-V": 8.02, "PBE0-D3(BJ)": 7.9, "r²SCAN-D4": 7.65, "B2GP-PLYP-D3(BJ)": 8.16, "CCSD(T)": 8.05}, "Hartree–Fock_orbitals_[binding_eV,kinetic_eV,electrons]": [[10.4, 38.0, 2], [10.5, 43.7, 2], [11.4, 28.4, 2], [13.1, 79.9, 2, "moved to the ionisation energy"], [14.0, 25.5, 2], [14.4, 24.5, 8], [15.4, 77.9, 2], [24.4, 32.9, 6], [52.4, 74.4, 1], [53.8, 74.4, 2], [58.4, 75.0, 2], [59.9, 75.5, 1], [86.5, 41.0, 1], [91.1, 41.2, 1], [304.1, 435.9, 6]], "BEB_cross_section_Å²": {"10 eV": 0.23, "12 eV": 0.845, "15 eV": 2.28, "20 eV": 5.5, "30 eV": 9.69, "50 eV": 13.0, "70 eV": 13.6, "100 eV": 13.2, "200 eV": 10.5, "500 eV": 6.21, "1000 eV": 3.78}, "its_peak": {"eV": 72, "Å²": 13.6}, "BEB_rate_coefficient_for_Maxwellian_electrons_m³_per_s": {"kT = 2 eV": {"value": 4.7e-16, "with_the_methods'_highest_and_lowest_ionisation_energies": [4.5e-16, 5.4e-16]}, "kT = 3 eV": {"value": 3.4e-15, "with_the_methods'_highest_and_lowest_ionisation_energies": [3.3e-15, 3.6e-15]}, "kT = 5 eV": {"value": 2e-14, "with_the_methods'_highest_and_lowest_ionisation_energies": [2e-14, 2.1e-14]}, "kT = 10 eV": {"value": 9.9e-14, "with_the_methods'_highest_and_lowest_ionisation_energies": [9.9e-14, 1e-13]}}, "on_G₀W₀'s_levels": {"G₀W₀_levels_[binding_eV,kinetic_eV,electrons,make-up]": [[8.6, 115.3, 2, "82% V 3d"], [9.4, 44.6, 2, "72% C 2p"], [9.6, 55.0, 2, "62% C 2p, 30% V 3d"], [10.4, 30.2, 1, "73% C 2p"], [10.4, 38.2, 1, "66% C 2p"], [13.4, 25.9, 4, "58% C 2p, 39% H 1s"], [13.6, 25.6, 6, "57% C 2p, 37% H 1s"], [13.6, 29.1, 2, "54% C 2p, 35% H 1s"], [21.3, 33.9, 6, "52% C 2s, 42% H 1s"], [46.8, 73.7, 3, "99% V 3p", "DFT's"], [49.3, 74.3, 3, "99% V 3p", "DFT's"], [74.5, 40.5, 1, "97% V 3s", "DFT's"], [76.8, 40.8, 1, "97% V 3s", "DFT's"], [278.4, 435.5, 6, "99% C 1s", "DFT's"]], "BEB_cross_section_Å²": {"10 eV": 0.225, "12 eV": 1.03, "15 eV": 2.81, "20 eV": 6.28, "30 eV": 10.9, "50 eV": 14.3, "70 eV": 14.9, "100 eV": 14.4, "200 eV": 11.4, "500 eV": 6.74, "1000 eV": 4.09}, "its_peak": {"eV": 71, "Å²": 14.9}, "BEB_rate_coefficient_for_Maxwellian_electrons_m³_per_s": {"kT = 2 eV": 5.3e-16, "kT = 3 eV": 3.9e-15, "kT = 5 eV": 2.3e-14, "kT = 10 eV": 1.1e-13}, "agreement": "Its first level, at 8.55 eV, is 7% above ωB97M-V's vertical ionisation energy. Its peak is 10% above that on Hartree–Fock's levels, and its rate at kT = 3 eV is 15% above theirs."}, "in_ωB97M-V": {"dipole_moment_D": 0.39, "mean_polarisability_Å³": 12.1}, "atoms_in_ωB97X-D3(BJ)_Å": "V 0.000 0.000 0.000; C -1.866 -0.720 0.469; H -1.882 -1.204 1.463; H -2.217 -1.463 -0.272; H -2.602 0.106 0.488; C 0.486 1.952 0.435; H -0.116 2.338 1.277; H 0.310 2.617 -0.433; H 1.552 2.046 0.715; C 1.456 -1.302 -0.639; H 1.901 -1.865 0.203; H 1.058 -2.037 -1.362; H 2.272 -0.749 -1.139", "notes_on_the_results": {"doubts": ["In the reference determinant of CCSD(T), VMe3⁺ at the neutral's structure is a mixture of spins (⟨S²⟩ is 1.13, against 0.75 for a pure doublet), which makes CCSD(T) and B2GP-PLYP-D3(BJ) less sure."]}, "run_times": ["ωB97X-D3(BJ) relaxations of a neutral species, with its vibrations, and its single points in four functionals and with spin–orbit coupling, and its ions at that structure, its Hartree–Fock orbitals and its dipole in small fields, in PySCF (13 atoms): 1,313 s on 4 vCPUs (AMD EPYC).", "ωB97X-D3(BJ) single points of a neutral and its cation, with the neutral's Hartree–Fock orbitals and G0W0 levels, in PySCF (13 atoms): 124 s on 4 vCPUs (AMD EPYC)."]}